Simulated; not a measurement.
{"formula": "C", "space_group": "Fd-3m", "property": "surface energy and band edges", "of": {"face": "(1 0 0)", "termination": "C, with C at 0.89 Å beneath it as cut"}, "method": {"name": "r²SCAN on a slab, with HSE06 for the band edges that are marked so", "program": "dft", "known_error": "In our tests on ten faces, ionisation energies were on average 0.4 eV off in HSE06 and 0.8 in r²SCAN, and up to 1.1 and 1.7 too low (MgO), and seven faces' affinities 0.3 and 0.4 eV off on average, and up to 0.9 and 1.2; the surface energy is untested."}, "notes": ["The band edges are the crystal's own, and leave out the face's states in the gap.", "The cut breaks 31.6 C–C (1.54 Å) bonds per nm², for the two new faces together.", "The slab is bare and stoichiometric. A learned potential (PET-OMat) chose its cut and starting positions, from which r²SCAN relaxed it, with its middle held. A reconstruction may have been missed.", "The remaining notes are on the crystal's structure and ground state.", "A real form can lie above another if it is made at high pressure or temperature. DFT can also misrank two forms, as r²SCAN puts rutile above anatase, and hcp Co above bcc.", "The gap in r²SCAN is typically 20 to 30% too narrow, by our tests."], "caution": "The crystal's structure or ground state is in some doubt; see the notes after the results.", "structure": {"origin_choice": 2, "cell": {"a": 3.56}, "sites": [["C", "8a", 0.125, 0.125, 0.125]], "relaxed_in": "r²SCAN", "starting_structure": "a measured one from the Crystallography Open Database", "slab": {"atoms": 48, "thickness_A": 21.4, "surface_cell": {"a": 2.52, "b": 5.04, "gamma": 90.0}}}, "values": {"surface_energy_J_per_m2": 5.18, "ionisation_energy_eV": 6.03, "electron_affinity_eV": 1.67, "ionisation_energy_hse06_eV": 6.5, "electron_affinity_hse06_eV": 1.2, "gap_at_face_eV": 1.5, "filled_surface_states_above_valence_top_eV": 0.18, "empty_surface_states_below_conduction_bottom_eV": 2.67, "tensile_surface_stress_averaged_over_directions_N_per_m": -0.8, "outer_atoms_move_out_from_slab_middle_A": {"C": -0.17}}, "measured": ["The measured electron affinity is 0.5 eV, on the (100) face, for the bare surface with a 2×1 reconstruction (quoted by Nebel, arXiv:2005.03893, 2020).", "The measured electron affinity is 0.38 eV, on the (111) face, for the bare surface with a 2×1 reconstruction, on a single crystal (quoted by Nebel, arXiv:2005.03893, 2020).", "A measured value depends on the face, and on how clean and flat the surface was.", "Measured: electron affinity 0.65 eV (diamond, single crystal, (100) face, clean surface, UPS).", "Measured: electron affinity 0.7 eV (diamond, single crystal, (100) face, clean surface, after 1150 C anneal, UPS).", "Measured: electron affinity 1.4 eV (diamond, single crystal, (100) face, oxygen-terminated surface, annealed at 500 C, UPS).", "Measured: ionisation energy 5.33 eV (diamond, single crystal, (100) face, 2x1 reconstruction).", "Measured on C (diamond, Fd-3m): surface energy 5 J/m² (freshly cleaved, rounded value)."], "ground_state": {"method": "r²SCAN", "program": "dft", "energy_above_hull_meV_per_atom": 113, "magnetic_order": "none"}, "notes_on_the_results": {"notes": ["Relaxing forms new C–C bonds of 1.37 Å in place of severed ones, and doubles the face's cell.", "The remaining notes are on the crystal's structure and ground state.", "Another structure of this formula, a measured one (COD 1200018) in space group R-3m, whose strongest bonds, judged by their lengths, form layers, lies 113 meV per atom below the crystal."]}, "run_times": {"this_property": ["The learned potential PET-OMat, screening and relaxations of candidate slabs, 4 runs (at most 128 atoms): from 32 s (1 face) to 1.9 min (7 faces) on 16 vCPUs, summing to 4.0 min.", "r²SCAN relaxation in a fixed cell, 2 runs (cell with vacuum): 10 s (16 atoms, 49 k-points, 5 steps) and 13 s (24 atoms, 35 k-points, 4 steps) on 4 vCPUs (AMD EPYC).", "r²SCAN relaxation in a fixed cell, 8 runs (cell with vacuum): from 8 s (16 atoms, 225 k-points, 2 steps) to 2.7 min (48 atoms, 90 k-points, 6 steps) on 16 vCPUs, summing to 8.1 min.", "r²SCAN single point, 11 runs: from 2 s (4 atoms, 448 k-points) to 37 s (32 atoms, 96 k-points, cell with vacuum) on 4 vCPUs, summing to 2.6 min.", "r²SCAN single point, 5 runs: from 8 s (22 atoms, 484 k-points, cell with vacuum) to 59 s (64 atoms, 176 k-points, cell with vacuum) on 16 vCPUs, summing to 1.8 min.", "HSE06 single point with band energies (2 atoms, 432 k-points, bands at 2 k-points): 8 s on 16 vCPUs (Intel Xeon).", "r²SCAN single point with band energies, 2 runs (2 atoms, bands at 1 k-point): 1 s (432 k-points) and 1 s (8×8×8 k-mesh) on 4 vCPUs (AMD EPYC).", "r²SCAN single point with band energies (48 atoms, 32 k-points, bands at 48 k-points, cell with vacuum): 21 s on 16 vCPUs (Intel Xeon).", "HSE06 single point, 4 runs (cell with vacuum): from 13 s (16 atoms, 64 k-points) to 2.2 min (48 atoms, 24 k-points) on 16 vCPUs, summing to 3.5 min.", "Together these used 5.0 vCPU-hours.", "These runs were for 4 cuts of its faces together."]}}